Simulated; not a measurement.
{"material": "amorphous Hf₆₇Y₃₃ oxynitride with 28% N", "nominal_atomic_percent": {"Hf": 25.67, "N": 17.27, "O": 44.41, "Y": 12.65}, "how_its_cells_were_made": "The learned potential PET-MAD-S 1.6 cooled 6 melts of about 100 atoms (starting temperature 4200 to 4500 K) at 92 to 880 K/ps, with its pressure corrected to DFT's, to 45% of their starting temperature, and then to 300 K in a few ps. VASP, in r²SCAN+rVV10 without spin, then relaxed each glass's atoms and volume at 0 K. Springs kept the hot anions from pairing. So fast a quench leaves more disorder than a real glass has, and the composition may really crystallise or unmix.", "cell": "Number 2 of 6. One cell's values scatter about the glass's.", "atoms_in_the_cell": {"Hf": 27, "N": 18, "O": 45, "Y": 12}, "structure": {"method": "A learned potential's quench, last relaxed in r²SCAN+rVV10 by our DFT code.", "cubic_cell_side_angstrom": 11.093, "positions_angstrom": {"Hf": [[1.1, 1.34, 0.14], [7.88, 5.25, 7.37], [5.93, 3.07, 5.0], [0.53, 4.45, 0.82], [4.67, 8.67, 3.49], [3.42, 2.65, 2.58], [4.24, 1.28, 10.25], [3.56, 10.32, 1.29], [9.64, 7.2, 1.9], [6.83, 5.81, 2.38], [5.69, 10.94, 6.55], [8.81, 8.2, 10.01], [2.41, 3.82, 5.57], [4.51, 6.11, 5.2], [8.92, 1.14, 9.77], [1.38, 7.47, 4.44], [10.96, 3.37, 8.2], [10.5, 6.92, 7.61], [6.29, 10.24, 9.3], [10.34, 10.52, 3.73], [6.09, 0.24, 3.52], [7.94, 9.86, 1.47], [5.64, 7.32, 8.15], [3.01, 1.38, 7.57], [0.3, 2.46, 3.54], [3.42, 6.11, 1.79], [5.44, 4.22, 10.9]], "N": [[6.03, 9.67, 2.1], [10.05, 8.67, 8.5], [6.73, 1.16, 5.27], [2.27, 1.13, 9.55], [2.33, 2.15, 4.28], [1.49, 2.84, 1.73], [1.77, 3.11, 7.39], [6.21, 6.28, 6.42], [5.37, 6.79, 3.39], [8.03, 10.35, 10.56], [0.15, 3.32, 10.27], [7.76, 7.58, 1.04], [5.21, 9.18, 7.55], [4.77, 10.34, 10.7], [1.94, 5.95, 0.45], [3.48, 8.25, 1.65], [6.79, 8.21, 9.51], [4.9, 0.8, 8.37]], "O": [[10.0, 5.73, 0.6], [10.21, 3.92, 2.44], [2.61, 6.07, 3.64], [1.67, 10.41, 0.76], [3.44, 8.13, 5.1], [4.22, 4.16, 1.54], [4.55, 2.91, 6.63], [8.78, 2.27, 0.25], [8.88, 6.23, 8.96], [0.06, 0.77, 4.97], [6.05, 2.3, 10.52], [3.03, 5.61, 6.49], [9.38, 2.62, 4.43], [5.39, 2.06, 3.13], [3.99, 0.39, 5.87], [9.01, 10.2, 5.28], [7.29, 3.56, 6.44], [10.66, 0.36, 10.38], [0.93, 9.38, 3.88], [10.33, 8.46, 0.46], [1.74, 8.88, 9.2], [7.2, 4.32, 0.99], [9.81, 4.54, 6.87], [6.05, 9.6, 4.83], [3.88, 10.67, 3.3], [7.46, 0.52, 8.06], [8.97, 6.76, 6.2], [0.92, 7.6, 6.36], [7.91, 0.45, 2.65], [1.94, 10.73, 7.03], [8.36, 6.51, 3.47], [3.83, 6.94, 8.79], [8.57, 3.09, 8.77], [4.27, 4.24, 4.41], [10.28, 1.35, 7.94], [0.64, 4.19, 4.78], [6.52, 4.87, 9.15], [3.99, 3.54, 9.68], [10.67, 0.85, 2.37], [9.15, 9.03, 2.95], [10.91, 6.73, 3.5], [7.15, 4.2, 3.67], [3.53, 1.29, 1.1], [0.54, 5.53, 8.52], [5.27, 6.11, 0.65]], "Y": [[2.62, 5.05, 8.74], [8.71, 4.41, 10.48], [0.36, 10.49, 8.56], [2.88, 8.6, 7.45], [8.33, 2.64, 2.34], [6.22, 2.68, 8.23], [5.63, 8.15, 0.36], [1.41, 8.23, 0.07], [7.95, 8.25, 4.92], [9.64, 4.89, 4.57], [2.2, 11.07, 4.8], [8.94, 1.23, 6.09]]}}, "density": {"method": "The volume that VASP's r²SCAN+rVV10 gave after the learned potential's quench.", "known_error": "It was 4% from the measured density (root mean square) in 45 oxide glasses and dense films.", "g_per_cm3": 8.34}, "thermal_conductivity": {"method": "Calculated by the harmonic theory of Allen and Feldman, in r²SCAN+rVV10 without spin, by our plane-wave PAW DFT code. That relaxed the cell's atoms again at its volume, to 0.003 eV/Å, and found its force constants by perturbation theory, at 500 eV and Γ. They were interpolated to 4×4×4 wavevectors, with the long-ranged forces of the Born charges. A mode's diffusivity sums its couplings to the others by the heat flux, and we gave that sum's delta function a Gaussian's standard deviation of 1 meV, which is four spacings of the lower half of the modes. The modes have Bose–Einstein statistics, and the structure is frozen at every temperature. Anharmonicity, the long free paths of sound waves, any electrons' heat and a film's interfaces are left out.", "known_error": "It usually reads low, and it failed its check on films. For about 55 bulk oxide glasses at room temperature, it gave a median 0.8 of the measured value, and 0.65 to 1.1 for eight in ten. About a quarter of those were measured as diffusivities, which we multiplied by our own heat capacities. For 19 oxide and nitride films the median was 0.8 too, but that range was 0.5 to 1.6, and it predicted the changes between one laboratory's films no better than assuming none. In–Zn and In–Ga–Zn oxides read 0.45 to 0.75, and no oxide of Hf or Zr could be checked. Other temperatures are nearly unchecked, and the cold values can be much lower still, as Si₃N₄'s was at 100 K.", "at_300_k_w_per_m_k": 0.819, "along_x_y_and_z_at_300_k_w_per_m_k": [0.809, 0.862, 0.786], "by_temperature_w_per_m_k": {"100 K": 0.431, "150 K": 0.581, "200 K": 0.689, "250 K": 0.765, "300 K": 0.819, "400 K": 0.885, "500 K": 0.922, "600 K": 0.944}}, "dielectric_response": {"method": "Perturbation theory in r²SCAN+rVV10 by our DFT code, on a shifted 2×2×2 mesh, with the ions' part from the harmonic modes at Γ. One soft mode can dominate that part in a cell.", "known_error": "These weren't themselves checked against measurements. In 356 oxide cells both constants were a median 2% above those of a method in VASP, whose static constant erred by about 25% against measured oxides. That one was 1.6 to 1.8 times too high for five of nine films with much La or Zr, and only 0.4 to 0.6 of the four highest measured constants, those of Nb₂O₅, SrTa₂O₆, LaLuO₃ and a bismuth borate.", "electronic_dielectric_constant": 5.07, "static_dielectric_constant": 22.9, "mean_born_charges_e": {"Hf": 4.72, "N": -3.18, "O": -2.6, "Y": 3.89}}, "notes_on_the_results": {"remarks": ["2 of the 6 melts showed Bragg peaks at first, and ended amorphous only when cooled again, faster."]}, "run_times": ["r²SCAN+rVV10 relaxation, perturbation theory with a field and Allen–Feldman sums in our DFT code (102 atoms): 1,099 s on 16 vCPUs (AMD EPYC)."]}